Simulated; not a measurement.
{"formula": "RuO2F", "space_group": "Pnna", "property": "refractive index and optical absorption", "method": {"name": "r²SCAN by independent particles, moved to HSE06's gap, without excitons, local fields, phonons or spin–orbit coupling", "program": "dft", "known_error": "We have no test on magnets, and in our tests on 54 other crystals with direct gaps over 1.2 eV, it missed the refractive index measured below the gap by 3% on average."}, "notes": ["The onsets share the error of HSE06's gap. In our one test on a magnet of a 4d or 5d metal HSE06's gap was about 2 eV wider than the measured one, and in 44 magnetic insulators of 3d metals it missed by 0.7 eV on average.", "Coordinates of k are in the reciprocal axes of the conventional cell.", "The remaining notes are on the crystal's structure and ground state.", "r²SCAN can choose the wrong magnetic order, or give one to a crystal that really has none."], "caution": "Some of these results are doubtful; see the notes after them.", "values": {"refractive_index_at_long_wavelengths": 2.6, "electronic_permittivity": 6.74, "refractive_index_at_589_nm": 3.18, "refractive_index_at_589_nm_by_polarisation": {"along a": 4.36, "along b": 2.32, "along c": 2.44}, "birefringence_at_long_wavelengths": 1.178, "birefringence_at_589_nm": 2.039, "abbe_number": null, "onset_of_direct_absorption_at_1_per_μm_eV": 2.48, "onset_above_band_gap_eV": 0.09, "onset_of_direct_absorption_at_10_per_μm_eV": 2.5, "direct_absorption_at_589_nm_per_μm": 0, "efficiency_of_an_ideal_solar_cell_0.5_μm_thick_by_direct_absorption_percent": 12.5}, "structure": {"cell": {"a": 5.279, "b": 4.712, "c": 8.574}, "sites": [["Ru", "4c", 0.25, 0, 0.0744], ["O", "8e", 0.0616, 0.2088, 0.9339], ["F", "4d", 0.1146, 0.25, 0.25]], "relaxed_in": "r²SCAN", "starting_structure": "a calculated one from the Alexandria database"}, "ground_state": {"method": "r²SCAN", "program": "dft", "energy_above_hull_meV_per_atom": 67, "magnetic_order": "antiferromagnetic"}, "notes_on_the_results": {"notes": ["Every transition is moved up by 1.29 eV, which makes the least direct gap 2.48 eV, as in HSE06. The band gap in HSE06 is 2.38 eV, and without phonons nothing is absorbed between the two.", "The transition across r²SCAN's least direct gap, at a point near k = (0, 0.19, 0), is weak: its Kane energy 2|p|²/m is 0.37 eV, as a mean over polarisations (1.1 along a, 0.00 along b and 0.00 along c). No transition at that point up to 3.0 eV higher has a mean Kane energy of 1 eV. But absorption is strong just above that gap, so the transition across the least direct gap doesn't describe the edge.", "The polarisations' onsets lie close together: their spread, from where one reaches 1 per μm to where all do, is 0.04 eV.", "Up to 9 eV, the mean ε₂, smoothed by 0.1 eV, has peaks of 16 at 2.8 eV, 4.4 at 6.0 eV, 4.6 at 7.2 eV and 6.2 at 8.3 eV.", "The mean index rises by 1.6594 from 656 to 486 nm, for an Abbe number of 1.3, which doesn't count, since the crystal absorbs at or near those wavelengths.", "Sunlight (AM1.5G) offers 7.7 mA/cm² above the band gap of 2.38 eV, of which a film 500 nm thick on a mirror, with no reflection at its front, absorbs 6.5 by direct transitions. With only the radiative loss of a perfect absorber with that gap, a film's efficiency would be 12.5%. That is as uncertain as the absorption near the edge.", "The shift exceeds the gap that it corrects, so the strength of the absorption near the edge is uncertain. Where that absorption is strong, the index is uncertain too, even at long wavelengths. In a magnet one shift for all transitions is crude, and those within an ion's own shell, which colour many such crystals, are missing.", "The remaining notes are on the crystal's structure and ground state.", "Without a U, the gap in r²SCAN of a compound with moments on an open d shell can be several times too narrow.", "The ground state leaves out spin–orbit coupling, which is strong on Ru, and can change or remove the moments, and with them the order and any gap."]}, "run_times": {"this_property": ["HSE06 single point with band energies (16 atoms, 32 k-points, bands at 5 k-points, spin-polarised): 55 s on 16 vCPUs (AMD EPYC).", "r²SCAN single point with independent-particle optics (16 atoms, 180 k-points, 90-point k-mesh for the optics, 137 bands, k·p interpolation between the k-points, spin-polarised): 53 s on 16 vCPUs (AMD EPYC).", "r²SCAN single point with independent-particle optics (16 atoms, 180 k-points, 1 k-point for the optics, 41 empty bands, spin-polarised): 49 s on 16 vCPUs (AMD EPYC).", "Together these used 42 vCPU-minutes."]}}